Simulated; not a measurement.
{"material": "amorphous Hf₀.₈Dy₀.₂O₁.₉ on 4H-SiC", "family": "amorphous insulators on GaN and silicon carbide", "design": {"channel": "4H-SiC", "host": "Hf", "guest": "Dy", "share": 0.2, "nitrogen": 0}, "what": "one periodic stack of amorphous Hf₀.₈Dy₀.₂O₁.₉ and 4H-SiC(0001), with two interfaces", "formula": "Dy6Hf24C120H24O69Si120", "method": "Quenched from the melt with the learned potential PET-MAD, and partly relaxed in r²SCAN (our DFT code) with the channel's inner planes held. The barriers use this stack's line-up, HSE06 edges for the channel, and dielectric-dependent PBE0 edges for the vibrating glass. The channel is two mirrored halves, whose backs are capped with hydrogen and face each other across a gap.", "check_against_measurements": {"summary": "Barriers for holes were compared with 18 photoemission values from three groups, mostly of simple oxides on GaN. A change of insulator within one group's values was 0.63 eV off, against 1.03 eV for predicting no change, but among the metal oxides alone it was hardly better than predicting no change. Barriers for electrons failed the same check (1.6 eV off, no better than no change), and oxynitrides, the interface's own dipole and the other properties are unchecked.", "properties": {"barrier for holes": {"bar": "missed, with an error in a change of 0.63 eV, where 0.5 was allowed and predicting no change gives 1.03", "least_change_taken_as_resolved": "0.65 eV"}}, "failed": {"barrier for electrons": "an error in a change of 1.63 eV, against a bar of 0.50 and 1.60 for predicting no change"}}, "known_limit": "Against 12 measured cases on GaN and SiC, ten of this method's conduction edges were within about 0.8 eV, as often high as low. MgO's was about 3 eV too low, and that of an oxide of Al and Ti 1.5 eV too high. So a change in the barrier for electrons between insulators was no better than predicting none. Where our DFT code holds a lanthanide's 4f shell in the core, it uses pslibrary's PAW files with an added f projector. That projector was set by agreement with VASP, so a repeat in VASP isn't wholly independent.", "caveats": ["The learned potential treated Dy as Y. DFT has Dy with its 4f shell in the core, so the edges leave out any 4f levels.", "By our own rule, a cell is partly crystallised if its cations' strongest Bragg peak is over half a perfect crystal's. Glassy ones have 0.15 to 0.4 of it, and some lie between.", "The hybrid's gaps of these glasses can miss those of real films by about 2 eV either way. Silica's is 9.9 eV against a measured 8.9 (Afanas'ev and Stesmans, 2000), and MgO's barriers on GaN are 2.3 eV for holes and 0.1 for electrons, against a measured 1.2 and 2.8 (Supardan and colleagues, 2019)."], "against_photoemission": "This very pair wasn't compared. In the check's HfO₂ on 4H-SiC, the insulator's conduction edge over the channel's valence edge is 0.23 eV above one group's measured value, and the barrier for holes is 0.57 eV above one group's measured value. This design may miss by another amount.", "quench_ps": 13.8, "partly_crystallised": false, "strongest_bragg_peak_of_the_cations": 0.314, "barriers_ev": {"electrons": 1.226, "holes": 1.84}, "r2scan_gap_at_one_k_point_ev": 2.104, "largest_force_left_ev_angstrom": 0.079, "structure_from_learned_potential": {"lattice_angstrom": [[9.228, 5.328, 0.0], [-9.228, 5.328, 0.0], [0.0, 0.0, 42.966]], "sites_fractional": [["Si", 0.9983, 0.5035, 0.6369], ["Si", 0.1637, 0.8351, 0.6388], ["Si", 0.9957, 0.9992, 0.6379], ["Si", 0.1678, 0.3345, 0.6385], ["Si", 0.3297, 0.6631, 0.6374], ["Si", 0.333, 0.1654, 0.6388], ["Si", 0.5005, 0.501, 0.6369], ["Si", 0.6658, 0.8375, 0.6374], ["Si", 0.494, 0.9977, 0.6388], ["Si", 0.6657, 0.3343, 0.6373], ["Si", 0.8313, 0.6639, 0.6383], ["Si", 0.8327, 0.1699, 0.6371], ["C", 0.1666, 0.6697, 0.6236], ["C", 0.3302, 0.9986, 0.6233], ["C", 0.1649, 0.1654, 0.6243], ["C", 0.3326, 0.5002, 0.6226], ["C", 0.4965, 0.832, 0.6236], ["C", 0.4981, 0.3324, 0.6231], ["C", 0.6682, 0.67, 0.6238], ["C", 0.8325, 0.0021, 0.6227], ["C", 0.6624, 0.1645, 0.6238], ["C", 0.8319, 0.5006, 0.6223], ["C", 0.9974, 0.8327, 0.6239], ["C", 0.001, 0.3365, 0.6236], ["Si", 0.167, 0.6676, 0.5793], ["Si", 0.3327, 0.9996, 0.5795], ["Si", 0.1664, 0.1664, 0.5798], ["Si", 0.333, 0.5, 0.5791], ["Si", 0.4992, 0.833, 0.5794], ["Si", 0.4993, 0.3328, 0.5793], ["Si", 0.6672, 0.6674, 0.5795], ["Si", 0.8333, 0.0003, 0.579], ["Si", 0.6654, 0.1659, 0.5795], ["Si", 0.833, 0.5002, 0.5789], ["Si", 0.9996, 0.8332, 0.5795], ["Si", 0.0004, 0.334, 0.5795], ["C", 0.1667, 0.5, 0.5647], ["C", 0.3333, 0.8333, 0.5647], ["C", 0.1667, 1.0, 0.5647], ["C", 0.3333, 0.3333, 0.5647], ["C", 0.5, 0.6667, 0.5647], ["C", 0.5, 0.1667, 0.5647], ["C", 0.6667, 0.5, 0.5647], ["C", 0.8333, 0.8333, 0.5647], ["C", 0.6667, 1.0, 0.5647], ["C", 0.8333, 0.3333, 0.5647], ["C", 0.0, 0.6667, 0.5647], ["C", 0.0, 0.1667, 0.5647], ["Si", 0.1667, 0.5, 0.5206], ["Si", 0.3333, 0.8333, 0.5206], ["Si", 0.1667, 1.0, 0.5206], ["Si", 0.3333, 0.3333, 0.5206], ["Si", 0.5, 0.6667, 0.5206], ["Si", 0.5, 0.1667, 0.5206], ["Si", 0.6667, 0.5, 0.5206], ["Si", 0.8333, 0.8333, 0.5206], ["Si", 0.6667, 1.0, 0.5206], ["Si", 0.8333, 0.3333, 0.5206], ["Si", 0.0, 0.6667, 0.5206], ["Si", 0.0, 0.1667, 0.5206], ["C", 0.1667, 0.6667, 0.5059], ["C", 0.3333, 0.0, 0.5059], ["C", 0.1667, 0.1667, 0.5059], ["C", 0.3333, 0.5, 0.5059], ["C", 0.5, 0.8333, 0.5059], ["C", 0.5, 0.3333, 0.5059], ["C", 0.6667, 0.6667, 0.5059], ["C", 0.8333, 0.0, 0.5059], ["C", 0.6667, 0.1667, 0.5059], ["C", 0.8333, 0.5, 0.5059], ["C", 0.0, 0.8333, 0.5059], ["C", 0.0, 0.3333, 0.5059], ["Si", 0.1667, 0.6667, 0.462], ["Si", 0.3333, 0.0, 0.462], ["Si", 0.1667, 0.1667, 0.462], ["Si", 0.3333, 0.5, 0.462], ["Si", 0.5, 0.8333, 0.462], ["Si", 0.5, 0.3333, 0.462], ["Si", 0.6667, 0.6667, 0.462], ["Si", 0.8333, 0.0, 0.462], ["Si", 0.6667, 0.1667, 0.462], ["Si", 0.8333, 0.5, 0.462], ["Si", 0.0, 0.8333, 0.462], ["Si", 0.0, 0.3333, 0.462], ["C", 1.0, 0.5, 0.4475], ["C", 0.1667, 0.8333, 0.4475], ["C", 0.0, 0.0, 0.4475], ["C", 0.1667, 0.3333, 0.4475], ["C", 0.3333, 0.6667, 0.4475], ["C", 0.3333, 0.1667, 0.4475], ["C", 0.5, 0.5, 0.4475], ["C", 0.6667, 0.8333, 0.4475], ["C", 0.5, 1.0, 0.4475], ["C", 0.6667, 0.3333, 0.4475], ["C", 0.8333, 0.6667, 0.4475], ["C", 0.8333, 0.1667, 0.4475], ["Si", 1.0, 0.5, 0.4034], ["Si", 0.1667, 0.8333, 0.4034], ["Si", 0.0, 0.0, 0.4034], ["Si", 0.1667, 0.3333, 0.4034], ["Si", 0.3333, 0.6667, 0.4034], ["Si", 0.3333, 0.1667, 0.4034], ["Si", 0.5, 0.5, 0.4034], ["Si", 0.6667, 0.8333, 0.4034], ["Si", 0.5, 1.0, 0.4034], ["Si", 0.6667, 0.3333, 0.4034], ["Si", 0.8333, 0.6667, 0.4034], ["Si", 0.8333, 0.1667, 0.4034], ["C", 0.1667, 0.6667, 0.3887], ["C", 0.3333, 0.0, 0.3887], ["C", 0.1667, 0.1667, 0.3887], ["C", 0.3333, 0.5, 0.3887], ["C", 0.5, 0.8333, 0.3887], ["C", 0.5, 0.3333, 0.3887], ["C", 0.6667, 0.6667, 0.3887], ["C", 0.8333, 0.0, 0.3887], ["C", 0.6667, 0.1667, 0.3887], ["C", 0.8333, 0.5, 0.3887], ["C", 0.0, 0.8333, 0.3887], ["C", 0.0, 0.3333, 0.3887], ["H", 0.1667, 0.6667, 0.3638], ["H", 0.3333, 0.0, 0.3638], ["H", 0.1667, 0.1667, 0.3638], ["H", 0.3333, 0.5, 0.3638], ["H", 0.5, 0.8333, 0.3638], ["H", 0.5, 0.3333, 0.3638], ["H", 0.6667, 0.6667, 0.3638], ["H", 0.8333, 0.0, 0.3638], ["H", 0.6667, 0.1667, 0.3638], ["H", 0.8333, 0.5, 0.3638], ["H", 0.0, 0.8333, 0.3638], ["H", 0.0, 0.3333, 0.3638], ["Si", 0.0035, 0.5112, 0.9983], ["Si", 0.171, 0.8395, 0.9989], ["Si", 0.0061, 0.0011, 0.9989], ["Si", 0.1721, 0.3334, 1.0], ["Si", 0.3407, 0.6761, 0.9991], ["Si", 0.3397, 0.1704, 0.0001], ["Si", 0.5028, 0.5012, 0.9997], ["Si", 0.6671, 0.8302, 0.9995], ["Si", 0.5021, 0.0028, 0.0001], ["Si", 0.669, 0.3376, 0.9973], ["Si", 0.8342, 0.6687, 0.0002], ["Si", 0.8349, 0.1689, 0.0073], ["C", 0.1714, 0.6717, 0.0141], ["C", 0.3372, 0.0034, 0.0148], ["C", 0.1696, 0.1679, 0.0146], ["C", 0.3348, 0.5033, 0.0136], ["C", 0.5057, 0.838, 0.0147], ["C", 0.5042, 0.336, 0.0146], ["C", 0.6684, 0.668, 0.0153], ["C", 0.8364, 0.0007, 0.013], ["C", 0.669, 0.1708, 0.0143], ["C", 0.8349, 0.5018, 0.0138], ["C", 0.0016, 0.8352, 0.0145], ["C", 0.004, 0.3385, 0.0126], ["Si", 0.1675, 0.668, 0.0581], ["Si", 0.3336, 0.0002, 0.0585], ["Si", 0.1677, 0.1667, 0.0585], ["Si", 0.3337, 0.5006, 0.0581], ["Si", 0.5003, 0.8335, 0.0585], ["Si", 0.5011, 0.334, 0.0583], ["Si", 0.6666, 0.6665, 0.0587], ["Si", 0.8336, 0.9992, 0.0588], ["Si", 0.6664, 0.1676, 0.0591], ["Si", 0.8334, 0.5006, 0.058], ["Si", 0.0006, 0.8336, 0.0583], ["Si", 0.0013, 0.3352, 0.0588], ["C", 0.1667, 0.5, 0.0731], ["C", 0.3333, 0.8333, 0.0731], ["C", 0.1667, 1.0, 0.0731], ["C", 0.3333, 0.3333, 0.0731], ["C", 0.5, 0.6667, 0.0731], ["C", 0.5, 0.1667, 0.0731], ["C", 0.6667, 0.5, 0.0731], ["C", 0.8333, 0.8333, 0.0731], ["C", 0.6667, 1.0, 0.0731], ["C", 0.8333, 0.3333, 0.0731], ["C", 0.0, 0.6667, 0.0731], ["C", 0.0, 0.1667, 0.0731], ["Si", 0.1667, 0.5, 0.1172], ["Si", 0.3333, 0.8333, 0.1172], ["Si", 0.1667, 1.0, 0.1172], ["Si", 0.3333, 0.3333, 0.1172], ["Si", 0.5, 0.6667, 0.1172], ["Si", 0.5, 0.1667, 0.1172], ["Si", 0.6667, 0.5, 0.1172], ["Si", 0.8333, 0.8333, 0.1172], ["Si", 0.6667, 1.0, 0.1172], ["Si", 0.8333, 0.3333, 0.1172], ["Si", 0.0, 0.6667, 0.1172], ["Si", 0.0, 0.1667, 0.1172], ["C", 0.1667, 0.6667, 0.1319], ["C", 0.3333, 0.0, 0.1319], ["C", 0.1667, 0.1667, 0.1319], ["C", 0.3333, 0.5, 0.1319], ["C", 0.5, 0.8333, 0.1319], ["C", 0.5, 0.3333, 0.1319], ["C", 0.6667, 0.6667, 0.1319], ["C", 0.8333, 0.0, 0.1319], ["C", 0.6667, 0.1667, 0.1319], ["C", 0.8333, 0.5, 0.1319], ["C", 0.0, 0.8333, 0.1319], ["C", 0.0, 0.3333, 0.1319], ["Si", 0.1667, 0.6667, 0.1758], ["Si", 0.3333, 0.0, 0.1758], ["Si", 0.1667, 0.1667, 0.1758], ["Si", 0.3333, 0.5, 0.1758], ["Si", 0.5, 0.8333, 0.1758], ["Si", 0.5, 0.3333, 0.1758], ["Si", 0.6667, 0.6667, 0.1758], ["Si", 0.8333, 0.0, 0.1758], ["Si", 0.6667, 0.1667, 0.1758], ["Si", 0.8333, 0.5, 0.1758], ["Si", 0.0, 0.8333, 0.1758], ["Si", 0.0, 0.3333, 0.1758], ["C", 1.0, 0.5, 0.1903], ["C", 0.1667, 0.8333, 0.1903], ["C", 0.0, 0.0, 0.1903], ["C", 0.1667, 0.3333, 0.1903], ["C", 0.3333, 0.6667, 0.1903], ["C", 0.3333, 0.1667, 0.1903], ["C", 0.5, 0.5, 0.1903], ["C", 0.6667, 0.8333, 0.1903], ["C", 0.5, 1.0, 0.1903], ["C", 0.6667, 0.3333, 0.1903], ["C", 0.8333, 0.6667, 0.1903], ["C", 0.8333, 0.1667, 0.1903], ["Si", 1.0, 0.5, 0.2344], ["Si", 0.1667, 0.8333, 0.2344], ["Si", 0.0, 0.0, 0.2344], ["Si", 0.1667, 0.3333, 0.2344], ["Si", 0.3333, 0.6667, 0.2344], ["Si", 0.3333, 0.1667, 0.2344], ["Si", 0.5, 0.5, 0.2344], ["Si", 0.6667, 0.8333, 0.2344], ["Si", 0.5, 1.0, 0.2344], ["Si", 0.6667, 0.3333, 0.2344], ["Si", 0.8333, 0.6667, 0.2344], ["Si", 0.8333, 0.1667, 0.2344], ["C", 0.1667, 0.6667, 0.2491], ["C", 0.3333, 0.0, 0.2491], ["C", 0.1667, 0.1667, 0.2491], ["C", 0.3333, 0.5, 0.2491], ["C", 0.5, 0.8333, 0.2491], ["C", 0.5, 0.3333, 0.2491], ["C", 0.6667, 0.6667, 0.2491], ["C", 0.8333, 0.0, 0.2491], ["C", 0.6667, 0.1667, 0.2491], ["C", 0.8333, 0.5, 0.2491], ["C", 0.0, 0.8333, 0.2491], ["C", 0.0, 0.3333, 0.2491], ["H", 0.1667, 0.6667, 0.274], ["H", 0.3333, 0.0, 0.274], ["H", 0.1667, 0.1667, 0.274], ["H", 0.3333, 0.5, 0.274], ["H", 0.5, 0.8333, 0.274], ["H", 0.5, 0.3333, 0.274], ["H", 0.6667, 0.6667, 0.274], ["H", 0.8333, 0.0, 0.274], ["H", 0.6667, 0.1667, 0.274], ["H", 0.8333, 0.5, 0.274], ["H", 0.0, 0.8333, 0.274], ["H", 0.0, 0.3333, 0.274], ["O", 0.0007, 0.5239, 0.6747], ["O", 0.1054, 0.5582, 0.7811], ["O", 0.2982, 0.1818, 0.7889], ["Hf", 0.543, 0.8805, 0.9313], ["Hf", 0.4911, 0.8208, 0.7055], ["Hf", 0.8405, 0.0362, 0.7055], ["O", 0.323, 0.6542, 0.677], ["O", 0.7552, 0.9129, 0.7869], ["O", 0.0015, 0.3738, 0.903], ["O", 0.6715, 0.291, 0.7357], ["O", 0.3343, 0.0353, 0.8451], ["O", 0.6873, 0.5356, 0.7389], ["O", 0.2791, 0.49, 0.8902], ["O", 0.0331, 0.9856, 0.8304], ["O", 0.5264, 0.9825, 0.7968], ["O", 0.3121, 0.1516, 0.9039], ["Hf", 0.7978, 0.4669, 0.7094], ["Hf", 0.8375, 0.1873, 0.8856], ["O", 0.0136, 0.5294, 0.9606], ["O", 0.3583, 0.6954, 0.961], ["O", 0.7636, 0.0352, 0.8514], ["Hf", 0.1201, 0.497, 0.8642], ["O", 0.828, 0.668, 0.9621], ["Hf", 0.004, 0.6786, 0.7873], ["O", 0.1469, 0.6749, 0.8393], ["Dy", 0.8787, 0.7703, 0.8528], ["Hf", 0.3502, 0.4528, 0.7061], ["O", 0.2774, 0.5203, 0.8285], ["Hf", 0.1364, 0.6056, 0.7117], ["O", 0.5751, 0.2478, 0.7965], ["Hf", 0.9695, 0.8233, 0.7082], ["O", 0.3357, 0.1492, 0.6764], ["O", 0.7221, 0.0587, 0.9202], ["O", 0.1055, 0.88, 0.8812], ["Hf", 0.3714, 0.049, 0.7996], ["Hf", 0.2778, 0.8479, 0.8713], ["O", 0.9742, 0.9845, 0.6767], ["O", 0.5156, 0.4887, 0.7854], ["Hf", 0.6598, 0.6392, 0.9314], ["O", 0.9577, 0.1527, 0.7408], ["O", 0.4852, 0.7157, 0.7878], ["Dy", 0.5258, 0.1881, 0.9223], ["O", 0.8393, 0.1711, 0.6747], ["O", 0.8297, 0.7066, 0.901], ["Hf", 0.6507, 0.1261, 0.7632], ["Dy", 0.7568, 0.3433, 0.8309], ["O", 0.3427, 0.3219, 0.8488], ["O", 0.429, 0.9425, 0.9038], ["Hf", 0.1708, 0.1593, 0.9349], ["O", 0.0155, 0.0075, 0.9608], ["O", 0.838, 0.6579, 0.677], ["O", 0.3397, 0.1743, 0.9622], ["O", 0.4707, 0.9786, 0.6772], ["Hf", 0.3164, 0.3696, 0.806], ["O", 0.9466, 0.3387, 0.845], ["O", 0.5095, 0.6637, 0.7274], ["O", 0.4219, 0.8093, 0.8439], ["O", 0.6624, 0.8587, 0.6755], ["O", 0.6908, 0.2528, 0.8789], ["O", 0.9454, 0.4186, 0.727], ["O", 0.5577, 0.4726, 0.8998], ["O", 0.1366, 0.9771, 0.7317], ["Hf", 0.47, 0.5468, 0.8719], ["Hf", 0.188, 0.101, 0.8644], ["O", 0.5481, 0.7164, 0.9056], ["O", 0.1671, 0.8468, 0.9616], ["O", 0.3105, 0.8085, 0.7247], ["Dy", 0.1834, 0.5121, 0.9342], ["O", 0.6649, 0.8181, 0.9613], ["O", 0.1534, 0.8394, 0.678], ["O", 0.5018, 0.5044, 0.6742], ["Dy", 0.0132, 0.7173, 0.9278], ["Hf", 0.3043, 0.7005, 0.8045], ["O", 0.8165, 0.8498, 0.7282], ["O", 0.3662, 0.3112, 0.7307], ["O", 0.4345, 0.0887, 0.7494], ["O", 0.5097, 0.0094, 0.9625], ["O", 0.8301, 0.2646, 0.7855], ["Hf", 0.628, 0.8809, 0.8248], ["O", 0.1718, 0.3243, 0.9609], ["O", 0.6389, 0.7061, 0.8439], ["O", 0.1598, 0.6622, 0.8992], ["Hf", 0.5266, 0.3369, 0.7572], ["O", 0.5093, 0.5062, 0.9623], ["O", 0.1847, 0.3432, 0.676], ["Hf", 0.6567, 0.7041, 0.7637], ["O", 0.886, 0.7702, 0.7797], ["O", 0.1124, 0.2706, 0.7915], ["Dy", 0.9996, 0.0212, 0.7799], ["O", 0.8672, 0.5807, 0.8237], ["O", 0.2108, 0.8413, 0.7903], ["Hf", 0.0219, 0.35, 0.7624], ["O", 0.6509, 0.9933, 0.7289], ["O", 0.6788, 0.347, 0.6746], ["O", 0.2094, 0.4867, 0.7329], ["O", 0.9944, 0.6692, 0.7324], ["Hf", 0.3167, 0.0101, 0.7096], ["O", 0.0622, 0.1382, 0.8943], ["O", 0.6621, 0.3255, 0.96]]}, "structure_after_r2scan": {"lattice_angstrom": [[9.228, 5.328, 0.0], [-9.228, 5.328, 0.0], [0.0, 0.0, 42.966]], "sites_fractional": [["Si", 0.9965, 0.5004, 0.6371], ["Si", 0.1627, 0.833, 0.6386], ["Si", 0.9944, 0.9968, 0.6378], ["Si", 0.167, 0.3321, 0.6385], ["Si", 0.3281, 0.6602, 0.6374], ["Si", 0.3317, 0.1629, 0.6387], ["Si", 0.4991, 0.4989, 0.6369], ["Si", 0.6643, 0.8348, 0.6374], ["Si", 0.4929, 0.9954, 0.6389], ["Si", 0.6642, 0.3318, 0.6376], ["Si", 0.8296, 0.661, 0.6383], ["Si", 0.832, 0.1677, 0.6375], ["C", 0.165, 0.6671, 0.6238], ["C", 0.3295, 0.9968, 0.6233], ["C", 0.1637, 0.1632, 0.6244], ["C", 0.3314, 0.498, 0.6226], ["C", 0.4952, 0.8299, 0.6238], ["C", 0.497, 0.3306, 0.6233], ["C", 0.6667, 0.6677, 0.6238], ["C", 0.8312, 1.0, 0.6228], ["C", 0.6619, 0.1627, 0.6241], ["C", 0.8304, 0.4979, 0.6225], ["C", 0.9961, 0.8306, 0.6239], ["C", 0.0, 0.3343, 0.6238], ["Si", 0.1666, 0.6671, 0.5794], ["Si", 0.3326, 0.9993, 0.5795], ["Si", 0.1662, 0.1659, 0.5798], ["Si", 0.3328, 0.4996, 0.5791], ["Si", 0.4989, 0.8326, 0.5794], ["Si", 0.4992, 0.3324, 0.5795], ["Si", 0.6671, 0.6671, 0.5795], ["Si", 0.8331, 0.9999, 0.5791], ["Si", 0.6653, 0.1655, 0.5797], ["Si", 0.8327, 0.4997, 0.579], ["Si", 0.9993, 0.8328, 0.5795], ["Si", 0.0002, 0.3336, 0.5795], ["C", 0.1667, 0.5, 0.5647], ["C", 0.3333, 0.8333, 0.5647], ["C", 0.1667, 1.0, 0.5647], ["C", 0.3333, 0.3333, 0.5647], ["C", 0.5, 0.6667, 0.5647], ["C", 0.5, 0.1667, 0.5647], ["C", 0.6667, 0.5, 0.5647], ["C", 0.8333, 0.8333, 0.5647], ["C", 0.6667, 1.0, 0.5647], ["C", 0.8333, 0.3333, 0.5647], ["C", 0.0, 0.6667, 0.5647], ["C", 0.0, 0.1667, 0.5647], ["Si", 0.1667, 0.5, 0.5206], ["Si", 0.3333, 0.8333, 0.5206], ["Si", 0.1667, 1.0, 0.5206], ["Si", 0.3333, 0.3333, 0.5206], ["Si", 0.5, 0.6667, 0.5206], ["Si", 0.5, 0.1667, 0.5206], ["Si", 0.6667, 0.5, 0.5206], ["Si", 0.8333, 0.8333, 0.5206], ["Si", 0.6667, 1.0, 0.5206], ["Si", 0.8333, 0.3333, 0.5206], ["Si", 0.0, 0.6667, 0.5206], ["Si", 0.0, 0.1667, 0.5206], ["C", 0.1667, 0.6667, 0.5059], ["C", 0.3333, 0.0, 0.5059], ["C", 0.1667, 0.1667, 0.5059], ["C", 0.3333, 0.5, 0.5059], ["C", 0.5, 0.8333, 0.5059], ["C", 0.5, 0.3333, 0.5059], ["C", 0.6667, 0.6667, 0.5059], ["C", 0.8333, 0.0, 0.5059], ["C", 0.6667, 0.1667, 0.5059], ["C", 0.8333, 0.5, 0.5059], ["C", 0.0, 0.8333, 0.5059], ["C", 0.0, 0.3333, 0.5059], ["Si", 0.1667, 0.6667, 0.462], ["Si", 0.3333, 0.0, 0.462], ["Si", 0.1667, 0.1667, 0.462], ["Si", 0.3333, 0.5, 0.462], ["Si", 0.5, 0.8333, 0.462], ["Si", 0.5, 0.3333, 0.462], ["Si", 0.6667, 0.6667, 0.462], ["Si", 0.8333, 0.0, 0.462], ["Si", 0.6667, 0.1667, 0.462], ["Si", 0.8333, 0.5, 0.462], ["Si", 0.0, 0.8333, 0.462], ["Si", 0.0, 0.3333, 0.462], ["C", 1.0, 0.5, 0.4475], ["C", 0.1667, 0.8333, 0.4475], ["C", 0.0, 0.0, 0.4475], ["C", 0.1667, 0.3333, 0.4475], ["C", 0.3333, 0.6667, 0.4475], ["C", 0.3333, 0.1667, 0.4475], ["C", 0.5, 0.5, 0.4475], ["C", 0.6667, 0.8333, 0.4475], ["C", 0.5, 1.0, 0.4475], ["C", 0.6667, 0.3333, 0.4475], ["C", 0.8333, 0.6667, 0.4475], ["C", 0.8333, 0.1667, 0.4475], ["Si", 1.0, 0.5, 0.4034], ["Si", 0.1667, 0.8333, 0.4034], ["Si", 0.0, 0.0, 0.4034], ["Si", 0.1667, 0.3333, 0.4034], ["Si", 0.3333, 0.6667, 0.4034], ["Si", 0.3333, 0.1667, 0.4034], ["Si", 0.5, 0.5, 0.4034], ["Si", 0.6667, 0.8333, 0.4034], ["Si", 0.5, 1.0, 0.4034], ["Si", 0.6667, 0.3333, 0.4034], ["Si", 0.8333, 0.6667, 0.4034], ["Si", 0.8333, 0.1667, 0.4034], ["C", 0.1667, 0.6667, 0.3887], ["C", 0.3333, 0.0, 0.3887], ["C", 0.1667, 0.1667, 0.3887], ["C", 0.3333, 0.5, 0.3887], ["C", 0.5, 0.8333, 0.3887], ["C", 0.5, 0.3333, 0.3887], ["C", 0.6667, 0.6667, 0.3887], ["C", 0.8333, 0.0, 0.3887], ["C", 0.6667, 0.1667, 0.3887], ["C", 0.8333, 0.5, 0.3887], ["C", 0.0, 0.8333, 0.3887], ["C", 0.0, 0.3333, 0.3887], ["H", 0.1667, 0.6667, 0.3638], ["H", 0.3333, 0.0, 0.3638], ["H", 0.1667, 0.1667, 0.3638], ["H", 0.3333, 0.5, 0.3638], ["H", 0.5, 0.8333, 0.3638], ["H", 0.5, 0.3333, 0.3638], ["H", 0.6667, 0.6667, 0.3638], ["H", 0.8333, 0.0, 0.3638], ["H", 0.6667, 0.1667, 0.3638], ["H", 0.8333, 0.5, 0.3638], ["H", 0.0, 0.8333, 0.3638], ["H", 0.0, 0.3333, 0.3638], ["Si", 0.0026, 0.5091, 0.9985], ["Si", 0.1694, 0.8375, 0.9988], ["Si", 0.0049, 0.9995, 0.9992], ["Si", 0.1708, 0.3309, 0.0001], ["Si", 0.3399, 0.6749, 0.9994], ["Si", 0.3388, 0.169, 0.0002], ["Si", 0.502, 0.4998, 0.9997], ["Si", 0.6666, 0.8286, 0.9997], ["Si", 0.5016, 0.0014, 0.0002], ["Si", 0.6678, 0.3356, 0.9974], ["Si", 0.8334, 0.667, 0.0002], ["Si", 0.834, 0.1677, 0.0069], ["C", 0.1707, 0.6705, 0.0142], ["C", 0.3362, 0.0018, 0.0146], ["C", 0.1689, 0.1662, 0.0149], ["C", 0.334, 0.5018, 0.0136], ["C", 0.5052, 0.8368, 0.0149], ["C", 0.5033, 0.3349, 0.0146], ["C", 0.6678, 0.6665, 0.0153], ["C", 0.8355, 0.9997, 0.0132], ["C", 0.6683, 0.1692, 0.0145], ["C", 0.8342, 0.5004, 0.0139], ["C", 0.0007, 0.8337, 0.0145], ["C", 0.0031, 0.3368, 0.0127], ["Si", 0.1673, 0.6678, 0.058], ["Si", 0.3334, 0.9997, 0.0583], ["Si", 0.1676, 0.1664, 0.0585], ["Si", 0.3336, 0.5002, 0.058], ["Si", 0.5002, 0.8333, 0.0585], ["Si", 0.5009, 0.3339, 0.0582], ["Si", 0.6664, 0.6661, 0.0586], ["Si", 0.8333, 0.999, 0.0589], ["Si", 0.6662, 0.1673, 0.0591], ["Si", 0.8331, 0.5003, 0.0579], ["Si", 0.0004, 0.8333, 0.0582], ["Si", 0.0009, 0.3347, 0.0588], ["C", 0.1667, 0.5, 0.0731], ["C", 0.3333, 0.8333, 0.0731], ["C", 0.1667, 1.0, 0.0731], ["C", 0.3333, 0.3333, 0.0731], ["C", 0.5, 0.6667, 0.0731], ["C", 0.5, 0.1667, 0.0731], ["C", 0.6667, 0.5, 0.0731], ["C", 0.8333, 0.8333, 0.0731], ["C", 0.6667, 1.0, 0.0731], ["C", 0.8333, 0.3333, 0.0731], ["C", 0.0, 0.6667, 0.0731], ["C", 0.0, 0.1667, 0.0731], ["Si", 0.1667, 0.5, 0.1172], ["Si", 0.3333, 0.8333, 0.1172], ["Si", 0.1667, 1.0, 0.1172], ["Si", 0.3333, 0.3333, 0.1172], ["Si", 0.5, 0.6667, 0.1172], ["Si", 0.5, 0.1667, 0.1172], ["Si", 0.6667, 0.5, 0.1172], ["Si", 0.8333, 0.8333, 0.1172], ["Si", 0.6667, 1.0, 0.1172], ["Si", 0.8333, 0.3333, 0.1172], ["Si", 0.0, 0.6667, 0.1172], ["Si", 0.0, 0.1667, 0.1172], ["C", 0.1667, 0.6667, 0.1319], ["C", 0.3333, 0.0, 0.1319], ["C", 0.1667, 0.1667, 0.1319], ["C", 0.3333, 0.5, 0.1319], ["C", 0.5, 0.8333, 0.1319], ["C", 0.5, 0.3333, 0.1319], ["C", 0.6667, 0.6667, 0.1319], ["C", 0.8333, 0.0, 0.1319], ["C", 0.6667, 0.1667, 0.1319], ["C", 0.8333, 0.5, 0.1319], ["C", 0.0, 0.8333, 0.1319], ["C", 0.0, 0.3333, 0.1319], ["Si", 0.1667, 0.6667, 0.1758], ["Si", 0.3333, 0.0, 0.1758], ["Si", 0.1667, 0.1667, 0.1758], ["Si", 0.3333, 0.5, 0.1758], ["Si", 0.5, 0.8333, 0.1758], ["Si", 0.5, 0.3333, 0.1758], ["Si", 0.6667, 0.6667, 0.1758], ["Si", 0.8333, 0.0, 0.1758], ["Si", 0.6667, 0.1667, 0.1758], ["Si", 0.8333, 0.5, 0.1758], ["Si", 0.0, 0.8333, 0.1758], ["Si", 0.0, 0.3333, 0.1758], ["C", 1.0, 0.5, 0.1903], ["C", 0.1667, 0.8333, 0.1903], ["C", 0.0, 0.0, 0.1903], ["C", 0.1667, 0.3333, 0.1903], ["C", 0.3333, 0.6667, 0.1903], ["C", 0.3333, 0.1667, 0.1903], ["C", 0.5, 0.5, 0.1903], ["C", 0.6667, 0.8333, 0.1903], ["C", 0.5, 1.0, 0.1903], ["C", 0.6667, 0.3333, 0.1903], ["C", 0.8333, 0.6667, 0.1903], ["C", 0.8333, 0.1667, 0.1903], ["Si", 1.0, 0.5, 0.2344], ["Si", 0.1667, 0.8333, 0.2344], ["Si", 0.0, 0.0, 0.2344], ["Si", 0.1667, 0.3333, 0.2344], ["Si", 0.3333, 0.6667, 0.2344], ["Si", 0.3333, 0.1667, 0.2344], ["Si", 0.5, 0.5, 0.2344], ["Si", 0.6667, 0.8333, 0.2344], ["Si", 0.5, 1.0, 0.2344], ["Si", 0.6667, 0.3333, 0.2344], ["Si", 0.8333, 0.6667, 0.2344], ["Si", 0.8333, 0.1667, 0.2344], ["C", 0.1667, 0.6667, 0.2491], ["C", 0.3333, 0.0, 0.2491], ["C", 0.1667, 0.1667, 0.2491], ["C", 0.3333, 0.5, 0.2491], ["C", 0.5, 0.8333, 0.2491], ["C", 0.5, 0.3333, 0.2491], ["C", 0.6667, 0.6667, 0.2491], ["C", 0.8333, 0.0, 0.2491], ["C", 0.6667, 0.1667, 0.2491], ["C", 0.8333, 0.5, 0.2491], ["C", 0.0, 0.8333, 0.2491], ["C", 0.0, 0.3333, 0.2491], ["H", 0.1667, 0.6667, 0.274], ["H", 0.3333, 0.0, 0.274], ["H", 0.1667, 0.1667, 0.274], ["H", 0.3333, 0.5, 0.274], ["H", 0.5, 0.8333, 0.274], ["H", 0.5, 0.3333, 0.274], ["H", 0.6667, 0.6667, 0.274], ["H", 0.8333, 0.0, 0.274], ["H", 0.6667, 0.1667, 0.274], ["H", 0.8333, 0.5, 0.274], ["H", 0.0, 0.8333, 0.274], ["H", 0.0, 0.3333, 0.274], ["O", 0.9963, 0.5174, 0.6752], ["O", 0.1059, 0.5488, 0.7823], ["O", 0.3098, 0.1835, 0.7885], ["Hf", 0.5422, 0.8759, 0.9315], ["Hf", 0.4883, 0.814, 0.7054], ["Hf", 0.8374, 0.0294, 0.7053], ["O", 0.32, 0.6491, 0.6769], ["O", 0.7506, 0.9066, 0.7869], ["O", 0.0002, 0.3683, 0.904], ["O", 0.6711, 0.283, 0.7364], ["O", 0.329, 0.0244, 0.8447], ["O", 0.6869, 0.5284, 0.7398], ["O", 0.2767, 0.4787, 0.8913], ["O", 0.0311, 0.9782, 0.8303], ["O", 0.5181, 0.9677, 0.7966], ["O", 0.3075, 0.1404, 0.9042], ["Hf", 0.7948, 0.4588, 0.7097], ["Hf", 0.8381, 0.1802, 0.8865], ["O", 0.0131, 0.5252, 0.9608], ["O", 0.3575, 0.6941, 0.9613], ["O", 0.7576, 0.0296, 0.8518], ["Hf", 0.1198, 0.4882, 0.8649], ["O", 0.827, 0.6654, 0.962], ["Hf", 0.9992, 0.6676, 0.7849], ["O", 0.1487, 0.6672, 0.8408], ["Dy", 0.879, 0.7566, 0.8514], ["Hf", 0.3497, 0.4454, 0.7061], ["O", 0.2802, 0.5142, 0.8299], ["Hf", 0.1355, 0.5982, 0.7115], ["O", 0.5762, 0.2344, 0.7966], ["Hf", 0.9692, 0.8187, 0.7074], ["O", 0.3327, 0.1456, 0.6764], ["O", 0.7241, 0.0519, 0.9214], ["O", 0.1024, 0.8706, 0.8815], ["Hf", 0.3673, 0.0388, 0.7992], ["Hf", 0.277, 0.841, 0.8718], ["O", 0.9722, 0.9797, 0.6767], ["O", 0.5171, 0.4814, 0.7863], ["Hf", 0.6589, 0.6345, 0.9312], ["O", 0.9534, 0.1453, 0.7409], ["O", 0.481, 0.703, 0.7884], ["Dy", 0.5239, 0.1819, 0.9224], ["O", 0.8391, 0.1673, 0.6752], ["O", 0.8267, 0.6956, 0.9004], ["Hf", 0.6487, 0.1159, 0.7637], ["Dy", 0.7579, 0.3314, 0.8311], ["O", 0.3374, 0.3104, 0.8491], ["O", 0.4301, 0.9393, 0.904], ["Hf", 0.1689, 0.154, 0.935], ["O", 0.0132, 0.0055, 0.9612], ["O", 0.8358, 0.6531, 0.677], ["O", 0.3376, 0.1721, 0.9623], ["O", 0.4685, 0.9738, 0.6773], ["Hf", 0.3167, 0.364, 0.8065], ["O", 0.9482, 0.3275, 0.8458], ["O", 0.5077, 0.6574, 0.7275], ["O", 0.4218, 0.8015, 0.8448], ["O", 0.6606, 0.8538, 0.6757], ["O", 0.6922, 0.2463, 0.88], ["O", 0.9449, 0.4155, 0.7284], ["O", 0.553, 0.4652, 0.9002], ["O", 0.1353, 0.9698, 0.732], ["Hf", 0.4672, 0.5411, 0.8722], ["Hf", 0.184, 0.0914, 0.8645], ["O", 0.5442, 0.71, 0.9058], ["O", 0.1637, 0.8433, 0.9615], ["O", 0.307, 0.8011, 0.7247], ["Dy", 0.184, 0.5079, 0.9349], ["O", 0.6636, 0.8146, 0.9616], ["O", 0.1523, 0.8361, 0.6779], ["O", 0.5006, 0.5034, 0.6743], ["Dy", 0.0111, 0.709, 0.9277], ["Hf", 0.3031, 0.6943, 0.8052], ["O", 0.8204, 0.8463, 0.7293], ["O", 0.3695, 0.3041, 0.73], ["O", 0.4329, 0.0791, 0.7495], ["O", 0.5104, 0.0072, 0.9625], ["O", 0.8298, 0.2537, 0.7859], ["Hf", 0.6265, 0.8726, 0.8254], ["O", 0.1687, 0.319, 0.9612], ["O", 0.6407, 0.7003, 0.8445], ["O", 0.1623, 0.6567, 0.9002], ["Hf", 0.5243, 0.3271, 0.758], ["O", 0.5076, 0.5043, 0.9623], ["O", 0.184, 0.3396, 0.6762], ["Hf", 0.6521, 0.6937, 0.7639], ["O", 0.8778, 0.7589, 0.7818], ["O", 0.1144, 0.2618, 0.7912], ["Dy", 0.9921, 0.0097, 0.7792], ["O", 0.8686, 0.5674, 0.8228], ["O", 0.2034, 0.8301, 0.7908], ["Hf", 0.0214, 0.3418, 0.7627], ["O", 0.648, 0.985, 0.7289], ["O", 0.6743, 0.3413, 0.675], ["O", 0.2085, 0.4795, 0.733], ["O", 0.9914, 0.6635, 0.7324], ["Hf", 0.3159, 0.006, 0.7094], ["O", 0.0586, 0.1306, 0.8945], ["O", 0.6602, 0.322, 0.9602]]}, "definitions": "The barrier for holes is the channel's valence edge less the insulator's, and that for electrons is the insulator's conduction edge less the channel's. By our own rule, the glass's valence edge passes over one filled level for every 20 anions, which in oxides usually puts it 0.2 to 0.7 eV under the highest, and with nitrogen can put it further. Its conduction edge passes over up to as many empty levels that are spread over fewer than ten atoms.", "run_times": ["r²SCAN and HSE06 on the channel's crystal in our DFT code (8 atoms): 8 s on 16 vCPUs (Intel Xeon).", "melt, quench and vibrations of the glass with PET-MAD, 6 runs (87 atoms): 1,244 to 1,996 s each on 4 vCPUs (AMD EPYC).", "r²SCAN relaxation of the glass in our DFT code, 6 runs (87 atoms): 182 to 443 s each on 16 vCPUs (Intel Xeon).", "levels of the glass in our DFT code, once with HSE06 and twice with dielectric-dependent PBE0, 6 runs (87 atoms): 542 to 656 s each on 16 vCPUs (Intel Xeon).", "melt and quench of the insulator on the channel with PET-MAD, 10 runs (267 atoms): 1,197 to 1,462 s each on 16 vCPUs (AMD EPYC).", "r²SCAN relaxation of the stack in our DFT code, 10 runs (363 atoms): 322 to 644 s each on 16 vCPUs (Intel Xeon)."]}